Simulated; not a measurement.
{"material": "amorphous SiO₂/largely crystalline HfO₂ with an oxide layer of 75% Y and 25% Ga", "family": "dipole layers between amorphous silica and largely crystalline hafnia", "design": {"dopant": "Ga", "codopant": "Y", "share": 75}, "added_cations_1e14_per_cm2": {"Ga": 1.81, "Y": 5.44}, "method": "Learned potentials made this structure. NEP89 quenched the two films, and PET-MAD relaxed them, and then, with every mass set to 25 u, melted the middle of the stack at 5000 K, held it at 3200 K for 4.5 ps, cooled it to 1400 K in 9 ps and then to 100 K, and relaxed it. r²SCAN in our DFT code at 500 eV (PAW, Γ point, dipole correction) then relaxed it for up to 12 steps, towards 0.12 eV/Å. Atoms tagged 0 stayed where the potentials put them, and those tagged 2 moved as one body. The undoped stacks' and crystalline oxides' values were calculated beforehand in our DFT code, with the same PAW files. A threshold shift is the vacuum step of a blank, which is the same stack with a layer of HfO₂, less this stack's.", "check_against_measurements": {"summary": "This method missed its check against measured shifts twice. At first, against the stack with no layer, only three of La, Al, Y, Mg and Sc had the right sign, where four were asked. The blank was brought in after that, and Ti, Ta, Sr and three lanthanides were tried, the last with Y standing in for them in the melt. Differences between layers were then 0.32 V off (root mean square), where 0.25 was allowed and predicting no change gives 0.44. Against the blank, ten of the 11 shifts were too negative, and two of the three measured as positive weren't reproduced. The most negative shift was about twice the largest reported for it, and for the four new elements with negative measured shifts, differences were no better than predicting none. So the check supports a large change's direction, and not its size. Most measured doses are unknown, and two values are inferred from abstracts. The other elements, and the gap, thickness and energy, are unchecked.", "properties": {"threshold shift": {"bar": "missed, with differences between layers 0.32 V off, where 0.25 was allowed and predicting no change gives 0.44, and two of three measured positive shifts not reproduced", "least_change_taken_as_resolved": "0.75 V"}}}, "limits": "There is no silicon channel, gate metal or fixed charge, and the layer was put at the interface by hand. The potentials have no explicit long-range electrostatics. PET-MAD's energies favour large dipoles more than r²SCAN's do, so it probably exaggerates differences between layers. The slab's free faces can set its gap. The melt's height is fixed by an assumed volume for each oxide, which the added thickness mostly repeats.", "zero_of_the_shifts": "The blank only adds HfO₂ to HfO₂, which should shift nothing, yet its vacuum step lies 0.26 ± 0.05 V from that of the stack with no layer, for an unknown cause. So the zero of these shifts is unsure by about that much, and those from the blank were mostly more negative than the measured ones. This layer's mean shift is negative from the blank and positive from the stack with no layer, so the calculation doesn't show which way it moves a threshold.", "cells": 128, "threshold_shift_V": {"mean": -0.229, "standard_error": 0.067}, "added_thickness_angstrom": {"mean": 2.409, "standard_error": 0.02}, "slab_gap_r2SCAN_plus_HSE06_opening_eV": {"mean": 5.015, "standard_error": 0.04}, "energy_per_cation_from_crystalline_oxide_eV": {"mean": 0.007, "standard_error": 0.026}, "single_cells_shifts_V": [-0.62, 0.48, 0.22, -0.44, -0.06, -0.11, -0.43, -0.61, 0.43, 0.27, 0.13, 1.05, -1.55, 0.01, -1.12, 0.14, -0.95, 0.7, 1.21, 0.43, -1.28, -0.41, 0.53, -0.73, 0.39, -0.14, -1.23, -0.19, -1.26, -0.5, 0.1, -0.58, -0.61, 0.16, 1.23, -0.04, -0.33, -0.88, 0.63, -0.3, 0.22, 0.04, -0.29, -0.72, -1.17, 0.12, -0.79, 0.78, 0.66, 0.5, -0.3, -0.58, -1.04, 0.38, -0.13, 0.29, -1.65, 0.56, -2.25, 0.11, -0.34, -1.07, 0.51, 0.46, -0.02, -0.44, 0.55, -0.73, -1.18, -0.51, -0.9, 0.75, 0.92, -0.73, -0.45, -1.13, -0.66, -0.29, -1.29, 0.46, 0.27, 0.5, -0.39, -1.39, -0.28, 1.39, -0.22, -0.46, -2.37, -0.12, 0.42, -1.49, 0.22, -0.04, 0.58, -0.64, -1.77, 0.45, -1.09, -0.7, -1.62, -0.3, -0.05, -0.21, 0.2, -0.19, 0.24, 0.27, -0.53, 0.34, 0.25, -0.57, 0.52, -0.9, 0.43, -0.37, 0.7, -0.94, 0.57, -0.56, -0.27, -2.26, 0.94, -1.19, -0.62, 0.88, 1.35, -0.7], "report": "Means over 128 cells, each ± its standard error. Learned potentials melted, quenched and relaxed them, and r²SCAN relaxed their middles further.\nThreshold shift from the blank: −0.23 ± 0.07 V. Single cells scatter by 0.76 V, with quartiles of −0.70, −0.22 and +0.38 V.\nThat is a dipole of −0.08 ± 0.02 D for each added cation, counted positive where the hafnia's side is positive.\nFrom the stack with no layer, the shift would be +0.04 ± 0.07 V. The check against measurements didn't settle which zero is better.\nFormal ionic charges on the same atoms, with no electronic screening, would give −0.13 ± 0.29 V from the blank.\nIn 4 of the cells, HSE06 at fixed atoms moves the shift by −0.00 ± 0.03 V. That isn't included.\nNo measured shift was compared for Ga.\nMeasured with Y alone, in other stacks: −0.14 V for 0.1 nm of its oxide, and −0.22 V for 0.7 nm (Zheng et al., IEEE Transactions on Electron Devices, 2022).\nGa: effective coordination number 4.0, with Ga–O bonds of 1.86 Å. Of its oxygens, 36% also bind Si and 54% Hf. Its depths have a standard deviation of 2.1 Å.\nY: effective coordination number 5.2, with Y–O bonds of 2.26 Å. Of its oxygens, 43% also bind Si and 58% Hf. Its depths have a standard deviation of 1.8 Å.\nAgainst the stack with no layer, Si–O–Si bridges change by −2.1 ± 0.2 a cell, and oxygens on just one Si by +4.4 ± 0.3. Against the blank, whose HfO₂ itself opens about two bridges, they change by −0.1 ± 0.2 and +0.3 ± 0.3.\nThickness added to the stack with no layer: +2.41 ± 0.02 Å. The melt was held 2.55 Å taller, by an assumed 35.1 Å³ for each added cation with its oxygen, so this thickness mostly repeats an input.\nGap of the whole slab: 5.02 ± 0.04 eV, against 5.09 in the blank. It is r²SCAN's mean of 3.96 eV, plus the 1.06 eV that HSE06 adds in 4 of the cells.\nIn r²SCAN the highest filled state lies 95% on O, with 24% in the two unmelted outer layers. In r²SCAN the lowest empty state lies 48% on O, 39% on Hf, with 52% in the two unmelted outer layers. A state's shares are as our DFT code divides it among the atoms, and another division would give other shares.\nEnergy to take in a cation from Ga₂O₃ (space group 12, relaxed in r²SCAN in VASP) and Y₂O₃ (space group 206, relaxed in r²SCAN in VASP): +0.01 ± 0.03 eV. It includes what the fast quench leaves in the glass.\nr²SCAN's root mean square force on the melted atoms was 0.17 eV/Å before it relaxed them. The largest force left in a cell has a median of 0.10 eV/Å, and is at most 1.18.", "run_times": ["melt and quench of 2 cells with the learned potential PET-MAD, 64 runs (164 atoms): 2,831 to 5,038 s each on 4 vCPUs (AMD EPYC, Intel Xeon).", "r²SCAN relaxation in our DFT code, 128 runs (164 atoms): 103 to 878 s each on 16 vCPUs (AMD EPYC, Intel Xeon).", "HSE06 single point in our DFT code, 4 runs (164 atoms): 434 to 702 s each on 16 vCPUs (AMD EPYC, Intel Xeon)."]}